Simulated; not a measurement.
{"formula": "Y2Mg2Pd3", "space_group": "C2/m", "property": "orbital make-up of the electronic states", "method": {"name": "r²SCAN, with Löwdin's projections of the states", "program": "our DFT code", "known_error": "In our tests on 61 crystals, our DFT code and VASP agreed within 0.05 eV on a centre and 1 point on a share nine times in ten, but another choice of orbitals often changes a share by 10 to 60% of itself, and typically moves a centre by 0.1 eV, or by 0.3 for an early metal's d and 0.7 for a metal's p."}, "notes": ["Our DFT code projects the states on free atoms' orbitals, made orthogonal by Löwdin's method, and our own script averages over energy, so counts and shares are approximate.", "A shell's centre is the mean energy of the middle 80% of its filled states, over all its element's atoms, and its marks are the means around their 10% and 90% points. Its count includes its share of the bonds, so a formally empty shell has one too.", "Energies are from the Fermi level, and states are counted down to −12 eV, or −17 for Y 4d. A shell may have gaps between its marks, so its centre is a mean and needn't be a level. Weight in a distant band can pull a mark far out, and the centre too.", "Densities of states are of both spins, and are converged to about 5%, except beside narrow peaks and in dips. Those at the Fermi level are averaged over about 0.1 eV, so beside a steep edge they take in its tail.", "The d shell of Y is wide enough to take in part of the neighbours' states, so its weight in the filled states and at the Fermi level can be too high."], "caution": "Some of these results are doubtful; see the notes after them.", "values": {"filled_shells": {"Y 4d": {"electrons_per_atom": 2.1, "centre_eV": -2.24, "lower_mark_eV": -4.3, "upper_mark_eV": -0.2}, "Pd 4d": {"electrons_per_atom": 9.4, "centre_eV": -3.31, "lower_mark_eV": -4.2, "upper_mark_eV": -2.2}}, "states_at_the_fermi_level_per_eV_per_atom": 0.59, "mean_states_per_eV_per_atom_in_ranges_from_the_fermi_level": {"−1.5 to 0 eV": 0.44, "−0.3 to 0 eV": 0.48, "0 to 0.3 eV": 0.5, "0 to 1.5 eV": 0.53}, "shares_at_the_fermi_level_percent": {"Y 4d": 48, "Pd 4d": 10, "the rest": 42}, "states_at_the_fermi_level_per_eV_per_atom_of_its_element": {"Y 4d": 1.0, "Pd 4d": 0.13}}, "structure": {"cell": {"a": 9.759, "b": 4.293, "c": 7.281, "beta": 106.55}, "sites": [["Y", "4i", 0.3713, 0, 0.1782], ["Mg", "4i", 0.1316, 0, 0.4224], ["Pd", "2a", 0, 0, 0], ["Pd", "4i", 0.3224, 0, 0.7739]], "relaxed_in": "r²SCAN", "starting_structure": "a calculated one from the Alexandria database"}, "ground_state": {"method": "r²SCAN", "program": "our DFT code", "energy_above_hull_meV_per_atom": 51, "magnetic_order": "none"}, "notes_on_the_results": {"notes": ["Within 1.5 eV of the Fermi level the density of states, per eV and atom and averaged over about 0.1 eV, is highest (0.80) at the upper end of that range. Within 1.5 eV of the Fermi level it is lowest (0.38) at −1.35 eV.", "The rest of the states lies in shells that aren't named, such as most elements' outer s, or in no orbital, as between the atoms. At the Fermi level it is so large that the named shells are a poor description. Most metals' empty p shells aren't projected on, so their neighbours' counts and shares take in part of that weight."]}, "run_times": {"this_property": ["Our DFT code, r²SCAN single point with density of states (7 atoms, 405 k-points, 2,890-point k-mesh for the density of states): 33 s on 16 vCPUs (AMD EPYC)."]}}